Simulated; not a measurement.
{"formula": "VRuB2", "space_group": "Pmc2_1", "property": "Bader charges", "method": {"name": "r²SCAN, with Bader's analysis of the density", "program": "our DFT code", "known_error": "In our tests on over 100 crystals, our DFT code's and VASP's mean charges of an element differed by 0.01 e in the median, and by about 0.3 e at most, in perchlorates, where our DFT code's match a calculation with all the electrons."}, "notes": ["Sites are numbered by element in the order of the structure's list, and are given only where an element's atoms differ by 0.05 e or more.", "A Bader charge is not an oxidation state: in a salt it's usually smaller, and in an alloy it also counts how the atoms share the space.", "Our own script averages the atoms' charges, and gives any maximum of the density on a bond between two like atoms of a non-metal or metalloid to those atoms.", "Electrons between the atoms, as in an electride, count as an atom's unless the density has a maximum there."], "caution": "The crystal's structure or ground state is in some doubt; see the notes after the results.", "structure": {"cell": {"a": 2.912, "b": 4.325, "c": 5.932}, "sites": [["V", "2a", 0, 0.1299, 0], ["Ru", "2b", 0.5, 0.3601, 0.3598], ["B", "2a", 0, 0.3547, 0.6518], ["B", "2b", 0.5, 0.143, 0.7141]], "relaxed_in": "r²SCAN", "starting_structure": "a calculated one from the Materials Project"}, "values": {"mean_charges_e": {"V": 1.28, "Ru": -0.1, "B": -0.59}, "charges_of_unlike_sites_e": {"B1": -0.49, "B2": -0.69}, "mean_basin_volumes_Å3": {"V": 8.4, "Ru": 13.7, "B": 7.6}}, "ground_state": {"method": "r²SCAN", "program": "our DFT code", "energy_above_hull_meV_per_atom": 112, "magnetic_order": "antiferromagnetic", "kind_of_order_is_decided_in_this_method": false}, "notes_on_the_results": {"notes": ["The remaining notes are on the crystal's structure and ground state.", "The magnetic order is undecided, since the lowest states are too close to rank with confidence. DFT often gives a metal weak moments that the real one lacks, so this one's may not be real."]}, "run_times": {"this_property": ["Our DFT code, r²SCAN single point with Bader charges (16 atoms, 576 k-points, spin-polarised): 93 s on 16 vCPUs (AMD EPYC)."]}}